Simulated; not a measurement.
{"formula": "DyNi2Ge2", "space_group": "I4/mmm", "property": "surface energy and work function", "of": {"face": "(0 0 1)", "terminations": ["Dy, with Ge at 1.26 Å beneath it as cut", "Ge, with 2 Ni at 1.17 Å beneath it as cut"]}, "method": {"name": "r²SCAN on a slab", "program": "our DFT code", "known_error": "In our r²SCAN tests, work functions were 0.2 eV too low on average and up to 0.7 (37 faces of 16 crystals), and five elements' mean surface energies within 21% of measurement; compounds' are untested."}, "notes": ["The slab has no spin, so any moment that Ni would take up at the face is left out.", "The surface stress is rough: in our test on one face of a metal, it went from 0.8 to 1.9 N/m with the mesh and the thickness.", "The cut breaks 24.6 Dy–Ge (3.12 Å), 24.6 Dy–Ni (3.16 Å) and 6.1 Ge–Ge (2.51 Å) bonds per nm², for the two new faces together.", "The slab's two sides differ, so its energy and stress are their means, and any pair of numbers is in the order of the terminations.", "The slab is bare and stoichiometric. A learned potential (PET-OMat) chose its cut and starting positions, from which r²SCAN relaxed it, with its middle held. A reconstruction may have been missed, and no other thickness was tried.", "The remaining notes are on the crystal's structure and ground state.", "Dy is calculated as trivalent, with its 4f electrons held in the core, so their moment and levels are left out. Its PAW file is pslibrary's, regenerated with an added f projector that was set by agreement with VASP."], "values": {"mean_surface_energy_J_per_m2": 1.52, "work_function_eV": [2.83, 4.57], "mean_tensile_surface_stress_averaged_over_directions_N_per_m": 0.2, "outer_atoms_move_out_from_slab_middle_A": [{"Dy": -0.42}, {"Ge": -0.08}]}, "structure": {"cell": {"a": 4.035, "c": 9.709}, "sites": [["Dy", "2a", 0, 0, 0], ["Ni", "4d", 0, 0.5, 0.25], ["Ge", "4e", 0, 0, 0.3707]], "relaxed_in": "r²SCAN", "starting_structure": "a calculated one from the Materials Project", "slab": {"atoms": 15, "thickness_A": 14.6, "surface_cell": {"a": 4.04, "b": 4.04, "gamma": 90.0}}}, "ground_state": {"method": "r²SCAN", "program": "our DFT code", "energy_above_hull_meV_per_atom": 0, "magnetic_order_without_4f_moments": "none"}, "run_times": {"this_property": ["The learned potential PET-OMat, first guess at the structure, which DFT may not use (5 atoms): 11 s on 4 vCPUs (AMD EPYC).", "The learned potential PET-OMat, screening and relaxations of candidate slabs, 3 runs (at most 112 atoms): from 32 s (1 face) to 2.5 min (13 faces) on 16 vCPUs, summing to 3.6 min.", "Our DFT code, r²SCAN relaxation in a fixed cell, 4 runs (cell with vacuum): from 27 s (15 atoms, 81 k-points, 4 steps) to 84 s (30 atoms, 45 k-points, 5 steps) on 16 vCPUs (Intel Xeon), summing to 4.2 min.", "Our DFT code, r²SCAN single point, 4 runs: from 76 s (10 atoms, 1,512 k-points) to 2.9 min (40 atoms, 84 k-points, cell with vacuum) on 16 vCPUs (Intel Xeon), summing to 6.7 min.", "Our DFT code, r²SCAN single point, 4 runs: from 20 s (5 atoms, 14×14×14 k-mesh) to 1.8 min (15 atoms, 196 k-points, cell with vacuum) on 4 vCPUs (Intel Xeon), summing to 5.3 min.", "Together these used 4.2 vCPU-hours.", "These runs were for 4 cuts of its faces together."]}}